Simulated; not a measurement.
{"property": "binding of a point defect to a dislocation", "host": "GaN", "host_structure": "wurtzite", "dislocation": "threading edge (a-type) dislocation", "burgers_vector": "1/3⟨11-20⟩, 3.18 Å long", "line": "[0001]", "glide_plane": "{1-100}", "form": "5/7 ring (rings as seen along the line)", "defect": "Ni in place of Ga", "series": ["Substitutes for Ga, and its vacancy, at the threading edge (a-type) dislocation (5/7 ring) in GaN, by defect", "Ni in place of Ga at the dislocations of GaN, by dislocation"], "definition": "The defect's energy in the perfect crystal less that at its best place found at the core, each over the same cell without it, so that a positive value means attraction. The defect is defined by the atoms added and removed, and may take any shape. The main value has the Fermi level 51% of the way up each method's own gap, which is about as near to the middle as the clean cores stay neutral in HSE06, and on each side the charge that HSE06 makes stable there, among those found. The cores' own bands keep their filling.", "cell": "A periodic cell of 680 atoms, 10.4 Å long along the line, has two straight dislocations of opposite sign. Each lies 17 Å from the nearest other, and the cell was strained to cancel its mean stress, except along the line. One dislocation takes the defect.", "method": "Plane-wave PAW DFT in our DFT code, at 0 K, with no vibrations or spin–orbit coupling. Every run has a cutoff of 330 eV (the middle of its fade, and below the program's default for many elements) and Gaussian smearing of 0.01 eV. r²SCAN relaxed the structures, at its own lattice. The values in HSE06 and a dielectric-dependent r²SCAN hybrid (18.4% exact exchange, which is 1/ε∞ in r²SCAN) are single points on those. Each supercell's energy follows our DFT code's search for lower electronic states, magnetic ones included. The reference is a perfect supercell of 672 atoms with the same length along the line. Forces are under 0.02 eV/Å, at the k-point (¼, ¼, ¼). Charged cells have Kumagai and Oba's correction, with r²SCAN's static permittivity (a mean of 9.9), and the two cells are aligned by the potential at the atoms farthest from the cores. A charge counts only where our own test finds its carriers bound to the defect, and not spread through the cell or along a core. A carrier that only a hybrid's own relaxation would trap is missed.", "search": "At the core the learned potential PET-OMat made 62 relaxations, from unlike sites and from random leaps. At each charge of the main search another learned potential relaxed 41 starts. DFT relaxed 10 structures: the lowest of those and some sites picked for their strain or bonding, and at other charges its own lowest and some with a bond opened. The perfect crystal was searched likewise, with 4 in DFT.", "known_errors": "This kind of calculation missed its small check against measurements. In Si, r²SCAN binds neutral O 44% and neutral B 90% more strongly than measured, and neutral Au 53% more weakly, though measurements average over sites. A weaker check of sites, mostly against images of nitride alloys, passed with 9 of 10: in eight cases in GaN, AlN and diamond (four from one experiment) r²SCAN puts the solute on the observed side of the core, as its size alone would, and in GaN it picks the dislocation that gathers more Al, but not the one that gathers more Mg. Binding energies in other hosts, and the charge levels, are unchecked. In 15 repeats, a cell with 1.8 times the atoms changed r²SCAN's binding by 0.025 eV (3%) on average, and by up to 0.08 eV (20%) for a charged dopant in GaAs. In 5, a longer line changed it by 0.016 eV (1%) on average. In 29 random cases, two searches from different seeds, one twice as wide and neither with exchanges of atoms, gave main values within 0.05 eV in 25. For a vacancy and an interstitial in SiC they differed by 0.6 and 0.7 eV (19 and 66%). In 6 cases the energy at some charge differed by over 0.1 eV, so the other charges and the levels are less sure. On 67 bindings in 14 semiconductors, r²SCAN in VASP differed by 0.024 eV (2%) on average, and at most by 0.18 eV (43%), for Cu in InP. That leaves out five in which VASP ended in another spin state, and those in which it gave no value. In 58 tests of r²SCAN, PBEsol and RPBE on small cells, these settings gave forces within 0.5% of those at 600 eV with the default cores.", "charge": {"at_the_core": 1, "in_the_perfect_crystal": 0}, "binding_energy_eV": {"r²SCAN": 1.92, "HSE06": 2.08, "dielectric-dependent r²SCAN hybrid": 1.85}, "agreement": "All find attraction. They span 0.23 eV, or 12% of their mean size.", "by_charge": {"+1": {"r²SCAN at the core": "3 N at 1.85–1.89 Å, 2.0 μB", "r²SCAN in the perfect crystal": "leaves holes in a band"}, "0": {"r²SCAN at the core": "3 N + 1 Ga at 1.88–2.30 Å, 1.0 μB", "r²SCAN in the perfect crystal": "4 N at 1.94–1.95 Å, 3.0 μB", "binding_eV": {"r²SCAN": 1.88, "HSE06": 2.03}}, "−1": {"r²SCAN at the core": "3 N at 1.83–1.93 Å, 2.0 μB, but not stable while the clean core is neutral, so the core itself may hold these carriers", "r²SCAN in the perfect crystal": "4 N at 2.01–2.02 Å, 2.0 μB"}}, "charge_levels": {"about": "Transitions between the charges that count, in eV above the perfect crystal's valence edge, so with no shallow, hydrogen-like ones. HSE06 has only the charges that r²SCAN makes stable in or near its gap, at the core or in the crystal. The core's are given only within the window in which the clean core stays neutral, as judged by the clean array's bands and by opening a bond to trap two carriers, with like trials of one.", "r²SCAN": {"crystal's_gap": 2.37, "in_the_perfect_crystal": {"0/−1": 1.51}, "window": [1.14, 1.99], "at_the_core": {"+1/0": 1.25}, "binding_eV_with_the_Fermi_level_at_the_window's_ends": [1.99, 1.4]}, "HSE06": {"crystal's_gap": 3.21, "in_the_perfect_crystal": {"0/−1": 1.67}, "window": [1.6, 2.8], "at_the_core": {"+1/0": 1.68}, "binding_eV_with_the_Fermi_level_at_the_window's_ends": [2.12, 0.9]}}, "by_place": {"about": "r²SCAN's binding at each unlike place that it relaxed, with the charge 0 there and in the perfect crystal.", "columns": ["x from the core's middle (Å)", "y", "the clean site's volume (% over the crystal's)", "nearest atoms", "binding (eV)"], "rows": [[1.4, 0.0, 13.2, "3 N + 1 Ga at 1.88–2.30 Å, with 1 μB, for 3 in the crystal", 1.88], [-1.3, 0.0, 12.8, "3 N + 1 Ga at 1.87–2.30 Å, with 1 μB, for 3 in the crystal", 1.88], [0.1, 3.7, 14.3, "4 N at 2.06–2.15 Å, with 1 μB, for 3 in the crystal", 0.53], [0.1, -4.7, -6.9, "4 N at 1.88–1.92 Å", 0.1], [-13.5, 0.7, 0.1, "4 N at 1.93–1.95 Å", 0.0, "between the dislocations"]]}, "structures_in_r²SCAN": {"about": "Of the main states. Atoms are given in Å from the guest, with z along the line, and at the core y normal to {1-100}. The crystal's nearest neighbours are 1.95 Å apart. A Löwdin charge depends on its basis, and suits only a comparison of the two places.", "clean_core": {"period_ang": 5.18, "in_5.18_ang_of_line": {"rings_of_3_4_5_or_7_atoms": {"4": 1, "5": 2, "7": 2}, "atoms_without_their_four_usual_neighbours": {"Ga bonded to 1 Ga and 3 N": 2, "N bonded to 3 Ga and 1 N": 2}}, "shortest_and_longest_bonds_ang": {"Ga–N": [1.87, 2.1], "Ga–Ga": [2.23, 2.23], "N–N": [1.57, 1.57]}, "least_and_greatest_bond_angle_deg": [81, 135]}, "at_the_core": {"ang_from_the_core's_middle": 1.2, "side": "level with its middle", "clean_site's_Voronoi_volume_percent_over_the_crystal's": 12.8, "clean_site's_neighbours": {"Ga": 1, "N": 3}, "electron's_potential_energy_at_the_clean_site_over_the_far_atoms'_eV": 0.51, "nearest_atoms": "3 N at 1.85–1.89 Å", "ang_off_its_site": 0.32, "host_atoms_that_moved_over_0.3_bonds": 0, "Lowdin_charge_e": 1.06, "moment_added_to_the_cell_muB": 2.0, "guest's_Hirshfeld_moment_muB": 1.25, "charge_correction_eV": 0.06, "atoms": ["Ni 0.00 0.00 0.00", "N -1.00 1.35 -0.76", "N -0.13 -1.67 -0.80", "N 0.54 0.09 1.81", "Ga 2.37 0.05 -0.13", "Ga -2.70 0.48 -0.13", "N 2.08 0.09 1.81", "Ga -0.92 1.36 2.47", "Ga -0.10 -1.71 2.48", "Ga 1.29 -2.75 -0.13", "Ga -1.68 -2.54 -0.13", "Ga -0.84 1.33 -2.70", "Ga -0.54 3.15 -0.12", "Ga -0.08 -1.68 -2.73", "N -2.60 0.47 1.83", "N 2.71 -1.67 -0.81", "N -3.02 -1.34 -0.77", "N 0.51 0.07 -3.37"]}, "in_the_perfect_crystal": {"nearest_atoms": "4 N at 1.94–1.95 Å", "ang_off_its_site": 0.01, "host_atoms_that_moved_over_0.3_bonds": 0, "Lowdin_charge_e": 1.37, "moment_added_to_the_cell_muB": 3.0, "guest's_Hirshfeld_moment_muB": 1.85, "relaxation_volume_from_the_cell's_pressure_ang3": -0.6, "atoms": ["Ni 0.00 0.00 0.00", "N -1.59 -0.92 -0.63", "N 1.59 -0.92 -0.63", "N 0.00 1.84 -0.63", "N 0.00 0.00 1.95", "Ga 0.00 1.83 -2.58", "Ga 1.59 -0.92 -2.58", "Ga -1.59 -0.92 -2.59", "Ga -1.59 -0.92 2.59", "Ga 0.00 1.84 2.59", "Ga 1.59 -0.92 2.59", "Ga -1.59 2.75 0.01", "Ga -1.58 -2.75 0.01", "Ga -3.18 0.00 0.01", "Ga 1.59 2.75 0.01", "Ga 3.18 0.00 0.01", "Ga 1.58 -2.76 0.01", "N 0.00 0.00 -3.23"]}}, "run_times": ["r²SCAN relaxation of the host alone in the dipole's cell, with a search for lower electronic states, in our DFT code (680 atoms): 716 s on 32 vCPUs (AMD EPYC).", "a search of a defect's sites and shapes, with the learned potential PET-OMat, 2 runs (672 to 680 atoms): 168 to 179 s each on 16 vCPUs (AMD EPYC, Intel Xeon).", "r²SCAN relaxation of the defect in the dipole's cell, with a search for lower electronic states, in our DFT code, 8 runs (680 atoms): 1,650 to 6,087 s each on 32 vCPUs (AMD EPYC, Intel Xeon).", "relaxations with a learned potential, and not DFT, 6 runs (672 to 680 atoms): 5 to 11 s each on one shared H100.", "r²SCAN relaxation of the defect in the dipole's cell, with a search for lower electronic states, in our DFT code, 2 runs (680 atoms): 127 to 136 s each on one H100.", "HSE06 single point of the defect in the dipole's cell, with a search for lower electronic states, in our DFT code, 3 runs (680 atoms): 145 to 240 s each on one H100.", "HSE06 single point of the host alone in the dipole's cell, with a search for lower electronic states, in our DFT code (680 atoms): 82 s on one H200.", "r²SCAN relaxation of carriers that the clean core traps, in the dipole's cell, with a search for lower electronic states, in our DFT code, 8 runs (680 atoms): 849 to 7,930 s each on 32 vCPUs (AMD EPYC, Intel Xeon).", "HSE06 single point of carriers that the clean core traps, in the dipole's cell, with a search for lower electronic states, in our DFT code (680 atoms): 81 s on one H200.", "HSE06 single point of carriers that the clean core traps, in the dipole's cell, with a search for lower electronic states, in our DFT code, which lacked memory, which ended unfinished, 2 runs: 1,115 to 1,373 s each on 60 vCPUs (Intel Xeon).", "HSE06 single point of carriers that the clean core traps, in the dipole's cell, with a search for lower electronic states, in our DFT code (680 atoms): 106 s on one H100.", "HSE06 single point of carriers that the clean core traps, in the dipole's cell, with a search for lower electronic states, in our DFT code (680 atoms): 3,462 s on 32 vCPUs (Intel Xeon).", "dielectric-dependent r²SCAN hybrid single point of the defect in the dipole's cell, with a search for lower electronic states, in our DFT code (680 atoms): 195 s on one H100.", "dielectric-dependent r²SCAN hybrid single point of the host alone in the dipole's cell, with a search for lower electronic states, in our DFT code (680 atoms): 101 s on one H200.", "r²SCAN relaxation of the host alone in the perfect supercell, with a search for lower electronic states, in our DFT code (672 atoms): 531 s on 32 vCPUs (AMD EPYC).", "r²SCAN relaxation of the defect in the perfect supercell, with a search for lower electronic states, in our DFT code, 4 runs (672 atoms): 1,840 to 3,114 s each on 32 vCPUs (AMD EPYC).", "HSE06 single point of the defect in the perfect supercell, with a search for lower electronic states, in our DFT code, 2 runs (672 atoms): 102 to 426 s each on one H100.", "HSE06 single point of the host alone in the perfect supercell, with a search for lower electronic states, in our DFT code (672 atoms): 81 s on one H100.", "dielectric-dependent r²SCAN hybrid single point of the defect in the perfect supercell, with a search for lower electronic states, in our DFT code (672 atoms): 138 s on one H100.", "dielectric-dependent r²SCAN hybrid single point of the host alone in the perfect supercell, with a search for lower electronic states, in our DFT code (672 atoms): 99 s on one H200."]}